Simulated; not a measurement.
{"formula": "BaMgHgF6", "space_group": "Imma", "property": "band gap", "method": {"name": "HSE06, without phonons or spin–orbit coupling, but for the values that name the coupling", "program": "dft"}, "notes": ["HSE06's band edges were sought on its k-mesh, at points where the ground state's bands lie at or near their edges, and where its own levels pointed to a narrower gap. So a place that symmetry doesn't fix is usually taken from those bands, and is only rough.", "The change that spin–orbit coupling makes to the gap is from HSE06 made self-consistent with it.", "Coordinates of k are in the reciprocal axes of the conventional cell."], "values": {"band_gap_eV": 4.56, "gap_type": "indirect", "valence_top_at": "near k = (0.5, 0, 0)", "conduction_bottom_at": "Γ", "least_direct_gap_eV": 4.77, "least_direct_gap_at": "Γ", "band_gap_with_spin_orbit_eV": 4.46, "least_direct_gap_with_spin_orbit_eV": 4.62}, "structure": {"cell": {"a": 7.155, "b": 7.239, "c": 10.155}, "sites": [["Ba", "4e", 0, 0.25, 0.5813], ["Mg", "4c", 0.25, 0.25, 0.25], ["Hg", "4a", 0, 0, 0], ["F", "4e", 0, 0.25, 0.1712], ["F", "4e", 0, 0.25, 0.8651], ["F", "16j", 0.1985, 0.0595, 0.3825]], "relaxed_in": "r²SCAN", "starting_structure": "a calculated one from the Alexandria database"}, "ground_state": {"method": "r²SCAN", "program": "dft", "energy_above_hull_meV_per_atom": 38, "band_gap_eV": 3.2, "band_gap_with_spin_orbit_eV": 3.09, "magnetic_order": "none"}, "notes_on_the_results": {"on_the_method": {"known_error": "In our tests on ten ionic halides to which it gave 4 to 6 eV, HSE06 was 1.1 to 2.6 eV narrower than the measured band gap."}}, "run_times": {"this_property": ["HSE06 single point with band energies (18 atoms, 3×3×3 k-mesh, bands at 6 k-points): 14 s on 16 vCPUs (AMD EPYC).", "HSE06 single point (18 atoms, 16 k-points): 13 s on 16 vCPUs (Intel Xeon).", "HSE06+SOC single point (18 atoms, 16 k-points): 35 s on 16 vCPUs (AMD EPYC).", "Together these used 17 vCPU-minutes."]}}